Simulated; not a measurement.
{"subject": "A step of wet etching: the Si–O bond of Si(OH)₃–OH, attacked in water by F⁻, with 2 further water molecules", "context": "The molecule can be a dissolved product of etching. The etchant is met in ammonium fluoride and buffered HF. Clusters and etchants are crossed systematically, so this needn't be a workable etch, and one step's rate isn't a film's etch rate.", "cluster_smiles": "O[Si:1](O)(O)[OH:2]", "etchant_smiles": "[F-:3]", "numbered_atoms": "1 is the centre, 2 leaves it, and 3 or an atom like it attacks. Protons on N, O, S and halogens are free to move, so the names are of the starting forms.", "total_charge": -1, "method": {"search": "A learned potential (OrbMol-v2), with a correction for the solvent that we fitted to DFT, searched at random for the complexes, intermediates and saddles, with protons passing directly or by way of the other molecules. It kept only paths on which the named etchant breaks the named bond, though a water may bind the centre too, and which leave the cluster's other bonds whole. So an attack by another of the molecules, on another bond or on a capping group may be faster. Most of that search ran on a quicker network that we taught to copy the potential, which then refined the lowest. All structures are closed shells, so no path by way of radicals, or of the solid's own electrons and holes, was searched.", "structures_and_vibrations": "B3LYP-D4 in PySCF, in a C-PCM continuum of water with SMD's radii (but at least 2 Å for metals), then converged the lowest candidates, followed each saddle downhill to both its ends by relaxations in short steps, and gave the vibrations, by differences of its forces. Its basis is def2-SVP on H to F, and def2-TZVP on heavier atoms without the main groups' f functions, with diffuse functions on N, chalcogens and halogens. Every structure, vibration and energy here is from DFT or beyond. ", "energies": "Final energies are single points by PySCF, in the def2-TZVPD basis with density fitting, in SMD's continuum of water at 25 °C, with SMD18's radii for Br and I and at least 2 Å for each metal. Elements past Kr have def2's scalar-relativistic core potentials, and there is no other relativity, no spin–orbit coupling and no counterpoise correction. The second continuum is C-PCM, with 1.2 times the van der Waals radii (1.32 Å for H, and at least 2.4 Å for metals) and no surface tensions. The values in a vacuum are on the same structures. There most ions with two or more negative charges don't bind their last electrons, which only the basis holds in. CCSD(T) is a composite estimate of its basis limit in a vacuum, with ωB97M-V's solvation energy added: Hartree–Fock in quadruple zeta, MP2's correlation extrapolated from triple and quadruple zeta (both by PySCF), and Psi4's DLPNO-CCSD(T) less its local MP2 in triple zeta, with its normal cut-offs, but for a tight one on pairs and looser ones on triples. The bases are jun-cc-pV(n+d)Z for H, B to F and Al to Cl, cc-pwCVnZ for the d block, and aug-cc-pwCVnZ less its highest diffuse shell for the heavier p block, with core potentials from Cu on. The d block's outer cores and the heavier p block's d shells are correlated, and other cores are frozen. On 14 small reactions of ours, the local approximation was 0.014 eV (0.6% of their mean size) from canonical CCSD(T) on average, and at most 0.04 eV (3%), and bound every complex a little too weakly. ωB97M-V was repeated in def2-QZVPPD, as a check of the basis. Psi4 repeated ωB97M-V as a second code, with PCMSolver's IEF-PCM on the same spheres, in the median of five tilings. It began from PySCF's orbitals in a small basis, and took from PySCF SMD's surface tensions and any core potentials' integrals.", "charges_and_bond_orders": "Charges, Wiberg's bond orders (both in intrinsic atomic orbitals) and frontier levels are ωB97M-V's in SMD. Atoms are numbered by their lines in that point's own structure, and angles are in degrees.", "free_energies": "A free energy adds to each method's energy the zero-point and thermal terms of a rigid rotor and harmonic oscillator, with Grimme's free-rotor entropy for soft modes, at 1 mol/L. Each state is the lowest arrangement that was found for it, with no symmetry number or entropy of conformers, so values are for one bond. Changes of conformer and of hydrogen bonds, the moves of protons away from an intermediate's centre or within the reactants' and products' complexes, and a metal's uptake of water are all taken to be fast.", "barriers_and_rates": "The barrier is the largest rise in free energy along the path, from the separate reactants, their complex, or any intermediate that is reached before that rise's top. B3LYP-D4, with estimated thermal terms, judges which minima off the path are so reached. But where such a minimum seemed deep enough to raise the barrier, and its way in lay within about 30 kJ/mol of that top, ωB97M-V at 25 °C settles it for all methods. Every method's barrier is along the path that is lowest by ωB97M-V, which needn't be its own lowest. Rates are Eyring's, with no tunnelling or recrossing. The continuum is that of pure water at 25 °C at every temperature, which is a rough stand-in for a hot or concentrated bath, and its own entropy is counted in the energy. Bringing molecules together costs a gas's entropy here, so a barrier from the separate reactants probably grows too fast with temperature, by roughly 15 kJ/mol in 100 K, and these rates give no reliable activation energy."}, "known_errors": "These calculations missed their check against measurements, in every method. On 31 measured rates of molecules in water, ωB97M-V's barriers are 13 kJ/mol (17%) off on average, which is over a hundredfold in rate. It orders 49 of 53 clearly different pairs of molecules' rates rightly, but its differences are about as far off as the measured ones are large. Against 19 etch rates of Si, Ge and their compounds, each taken as one site's barrier, it's 27 kJ/mol (30%) off, and orders only 16 of 21 clear pairs rightly, so it doesn't predict selectivities. Its 22 activation energies are 30 kJ/mol (51%) too low on average. No molecule tested an oxidation, fluoride's attack on Si, or any bond of Si or Ge but Si–O, and nothing tested HfO₂, ZrO₂, a low-k film or any III–V compound but AlN. For Si–O bonds, ωB97M-V's barriers are 13 kJ/mol (19%) too high on average for four methylsiloxanes with H₃O⁺ and OH⁻, but 30 (30%) too low against six etch rates of silica. In our own tests, three new searches in place of the one, with an earlier and less thorough way of following them up, moved 102 barriers by 4 kJ/mol (6%) on average, 13 of them by over 10, and by at most 26. Converging and vibrating the structures again in a triple-zeta basis on every atom moved 21 smaller cases' barriers by 1.2 kJ/mol (1.4%) on average, and by at most 4. The forces leave out the grid's response. Adding it, on a finer grid, moved 34 structures' free energies by 0.3 kJ/mol on average (0.4% of a typical barrier), and by at most 3.", "separate_reactants": {"about": "The zero of every level is the cluster alone at 1 mol/L, and the etchant together with its waters at 1 mol/L, each in the continuum.", "cluster": {"centre": "Si2", "centre's_charge": 1.97, "centre's_neighbours": [{"atoms": "Si2–O5", "group": "OH, which leaves", "length_ang": 1.635, "bond_order": 0.75, "charge": -0.92, "hydrogen_bonds_accepted": 0}, {"atoms": "Si2–O1", "group": "OH", "length_ang": 1.635, "bond_order": 0.75, "charge": -0.92, "hydrogen_bonds_accepted": 0, "angle_from_the_leaving_atom": 114}, {"atoms": "Si2–O3", "group": "OH", "length_ang": 1.635, "bond_order": 0.75, "charge": -0.92, "hydrogen_bonds_accepted": 0, "angle_from_the_leaving_atom": 101}, {"atoms": "Si2–O4", "group": "OH", "length_ang": 1.635, "bond_order": 0.75, "charge": -0.92, "hydrogen_bonds_accepted": 0, "angle_from_the_leaving_atom": 114}], "highest_filled_eV": -11.397, "lowest_empty_eV": 0.559}, "etchant_with_its_waters": {"molecules": "F⁻ + 2 H₂O", "highest_filled_eV": -10.877, "imaginary_modes_counted_as_real_per_cm": ["32i"]}}, "mechanism": "associative: the centre takes a new group, and the bond breaks afterwards", "lowest_path_found": [{"point": "the reactants' complex", "molecules": "SiH₄O₄ + F⁻ + 2 H₂O", "free_energy_at_25_C_kJ_per_mol": {"ωB97M-V": -2.4, "PBE0-D3(BJ)": -6.4, "r²SCAN-D4": -11.6, "LC-ωPBE-D3(BJ)": 2.3, "CCSD(T)": -1.4, "ωB97M-V in C-PCM": -7.9}, "energy_without_thermal_terms_by_ωB97M-V_kJ_per_mol": -68.2, "centre": "Si2", "centre's_charge": 1.94, "centre's_neighbours": [{"atoms": "Si2–O5", "group": "OH, which leaves", "length_ang": 1.635, "bond_order": 0.76, "charge": -0.97, "hydrogen_bonds_accepted": 0}, {"atoms": "Si2–O1", "group": "OH", "length_ang": 1.637, "bond_order": 0.75, "charge": -0.95, "hydrogen_bonds_accepted": 0, "angle_from_the_leaving_atom": 111}, {"atoms": "Si2–O3", "group": "OH", "length_ang": 1.639, "bond_order": 0.74, "charge": -0.92, "hydrogen_bonds_accepted": 0, "angle_from_the_leaving_atom": 110}, {"atoms": "Si2–O4", "group": "OH", "length_ang": 1.64, "bond_order": 0.75, "charge": -0.95, "hydrogen_bonds_accepted": 0, "angle_from_the_leaving_atom": 111}]}, {"point": "saddle 1", "what": "Between the two ends of its descents, Si2–F6 forms.", "unstable_mode_per_cm": "148i", "that_mode_mostly_changes": ["Si2–F6"], "free_energy_at_25_C_kJ_per_mol": {"ωB97M-V": 18.5, "PBE0-D3(BJ)": 25.9, "r²SCAN-D4": 17.0, "LC-ωPBE-D3(BJ)": 27.5, "CCSD(T)": 19.8, "ωB97M-V in C-PCM": 21.6}, "energy_without_thermal_terms_by_ωB97M-V_kJ_per_mol": -41.3, "centre": "Si2", "centre's_charge": 1.9, "centre's_neighbours": [{"atoms": "Si2–O5", "group": "OH, which leaves", "length_ang": 1.665, "bond_order": 0.71, "charge": -0.93, "hydrogen_bonds_accepted": 0}, {"atoms": "Si2–O1", "group": "OH", "length_ang": 1.661, "bond_order": 0.71, "charge": -0.93, "hydrogen_bonds_accepted": 0, "angle_from_the_leaving_atom": 120}, {"atoms": "Si2–O3", "group": "OH", "length_ang": 1.657, "bond_order": 0.73, "charge": -0.93, "hydrogen_bonds_accepted": 0, "angle_from_the_leaving_atom": 117}, {"atoms": "Si2–O4", "group": "OH", "length_ang": 1.688, "bond_order": 0.64, "charge": -0.95, "hydrogen_bonds_accepted": 0, "angle_from_the_leaving_atom": 98}, {"atoms": "Si2–F6", "group": "F", "length_ang": 2.113, "bond_order": 0.25, "charge": -0.65, "hydrogen_bonds_accepted": 2, "angle_from_the_leaving_atom": 82}]}, {"point": "intermediate 1", "what": "an adduct", "molecules": "SiH₄O₄F⁻ + 2 H₂O", "free_energy_at_25_C_kJ_per_mol": {"ωB97M-V": 11.9, "PBE0-D3(BJ)": 17.3, "r²SCAN-D4": 10.1, "LC-ωPBE-D3(BJ)": 20.1, "CCSD(T)": 10.5, "ωB97M-V in C-PCM": 9.8}, "energy_without_thermal_terms_by_ωB97M-V_kJ_per_mol": -58.4, "centre": "Si2", "centre's_charge": 1.91, "centre's_neighbours": [{"atoms": "Si2–O5", "group": "OH, which leaves", "length_ang": 1.743, "bond_order": 0.56, "charge": -0.91, "hydrogen_bonds_accepted": 1}, {"atoms": "Si2–O1", "group": "OH", "length_ang": 1.685, "bond_order": 0.69, "charge": -0.93, "hydrogen_bonds_accepted": 0, "angle_from_the_leaving_atom": 92}, {"atoms": "Si2–O3", "group": "OH", "length_ang": 1.682, "bond_order": 0.69, "charge": -0.93, "hydrogen_bonds_accepted": 0, "angle_from_the_leaving_atom": 89}, {"atoms": "Si2–O4", "group": "OH", "length_ang": 1.696, "bond_order": 0.65, "charge": -0.9, "hydrogen_bonds_accepted": 1, "angle_from_the_leaving_atom": 92}, {"atoms": "Si2–F6", "group": "F", "length_ang": 1.772, "bond_order": 0.46, "charge": -0.67, "hydrogen_bonds_accepted": 0, "angle_from_the_leaving_atom": 178}]}, {"point": "saddle 2", "what": "Between the two ends of its descents, Si2–O5 breaks and H9 moves from O1 to O5.", "unstable_mode_per_cm": "149i", "that_mode_mostly_changes": ["Si2–O5"], "free_energy_at_25_C_kJ_per_mol": {"ωB97M-V": 62.3, "PBE0-D3(BJ)": 60.7, "r²SCAN-D4": 49.9, "LC-ωPBE-D3(BJ)": 71.7, "CCSD(T)": 62.6, "ωB97M-V in C-PCM": 54.6}, "energy_without_thermal_terms_by_ωB97M-V_kJ_per_mol": -0.5, "centre": "Si2", "centre's_charge": 1.95, "centre's_neighbours": [{"atoms": "Si2–O5", "group": "OH, which leaves", "length_ang": 2.504, "bond_order": 0.17, "charge": -0.92, "hydrogen_bonds_accepted": 2}, {"atoms": "Si2–O1", "group": "OH", "length_ang": 1.648, "bond_order": 0.73, "charge": -0.92, "hydrogen_bonds_accepted": 0, "angle_from_the_leaving_atom": 81}, {"atoms": "Si2–O3", "group": "OH", "length_ang": 1.633, "bond_order": 0.77, "charge": -0.94, "hydrogen_bonds_accepted": 0, "angle_from_the_leaving_atom": 83}, {"atoms": "Si2–O4", "group": "OH", "length_ang": 1.632, "bond_order": 0.77, "charge": -0.94, "hydrogen_bonds_accepted": 0, "angle_from_the_leaving_atom": 83}, {"atoms": "Si2–F6", "group": "F", "length_ang": 1.641, "bond_order": 0.56, "charge": -0.63, "hydrogen_bonds_accepted": 0, "angle_from_the_leaving_atom": 177}]}, {"point": "the products' complex", "molecules": "SiH₂O₃F⁻ + 3 H₂O", "free_energy_at_25_C_kJ_per_mol": {"ωB97M-V": 11.9, "PBE0-D3(BJ)": 8.5, "r²SCAN-D4": 4.0, "LC-ωPBE-D3(BJ)": 19.3, "CCSD(T)": 8.0, "ωB97M-V in C-PCM": 10.1}, "energy_without_thermal_terms_by_ωB97M-V_kJ_per_mol": -44.6, "centre": "Si2", "centre's_charge": 1.93, "centre's_neighbours": [{"atoms": "Si2–O5", "group": "OH₂, which leaves", "length_ang": 3.707, "bond_order": 0, "charge": -0.8, "hydrogen_bonds_accepted": 1}, {"atoms": "Si2–O1", "group": "O", "length_ang": 1.576, "bond_order": 0.99, "charge": -1.1, "hydrogen_bonds_accepted": 2}, {"atoms": "Si2–O3", "group": "OH", "length_ang": 1.638, "bond_order": 0.74, "charge": -0.96, "hydrogen_bonds_accepted": 0}, {"atoms": "Si2–O4", "group": "OH", "length_ang": 1.658, "bond_order": 0.7, "charge": -0.94, "hydrogen_bonds_accepted": 0}, {"atoms": "Si2–F6", "group": "F", "length_ang": 1.635, "bond_order": 0.58, "charge": -0.61, "hydrogen_bonds_accepted": 0}]}], "barrier": {"at_25_C_kJ_per_mol": {"ωB97M-V": 64.7, "PBE0-D3(BJ)": 67.1, "r²SCAN-D4": 61.5, "LC-ωPBE-D3(BJ)": 71.7, "CCSD(T)": 64.0, "ωB97M-V in C-PCM": 62.4}, "range_over_the_methods_kJ_per_mol": 10.2, "that_range_as_percent_of_ωB97M-V's_barrier": 16, "by_ωB97M-V_it_runs": "from the reactants' complex to saddle 2", "its_parts_by_ωB97M-V_kJ_per_mol": {"energy_in_a_vacuum": 59.6, "the_continuum": 8.1, "zero_point_energy": -5.1, "thermal_enthalpy": -1.8, "minus_T_times_entropy": 4.0}, "the_same_rise_by_the_structures'_B3LYP-D4_kJ_per_mol": 74.7, "the_same_rise_in_repeats_kJ_per_mol": {"ωB97M-V/def2-QZVPPD": 64.4, "ωB97M-V by Psi4": 64.7}}, "rates": [{"celsius": 25, "barrier_by_ωB97M-V_kJ_per_mol": 64.7, "log10_of_the_rate_per_second_with_1_mol_per_L_of_etchant": {"ωB97M-V": 1.5, "PBE0-D3(BJ)": 1.0, "r²SCAN-D4": 2.0, "LC-ωPBE-D3(BJ)": 0.2, "CCSD(T)": 1.6, "ωB97M-V in C-PCM": 1.9}, "log10_of_the_dilute_rate_constant_from_the_separate_reactants_by_ωB97M-V_L_per_mol_s": 1.9}, {"celsius": 80, "barrier_by_ωB97M-V_kJ_per_mol": 73.0, "log10_of_the_rate_per_second_with_1_mol_per_L_of_etchant": {"ωB97M-V": 2.1, "PBE0-D3(BJ)": 2.3, "r²SCAN-D4": 3.7, "LC-ωPBE-D3(BJ)": 0.7, "CCSD(T)": 2.0, "ωB97M-V in C-PCM": 3.2}}], "net_reaction": {"about": "That bond's reaction with the neutral reagent, between separate molecules in the continuum with no explicit water, each at 1 mol/L but for water, which is pure. Against eight measured equilibria, ωB97M-V's net reactions are 28 kJ/mol (109%) too favourable for the four in which HF replaces a borate's OH, and 6 (47%) off on average for the rest. Against the NBS tables (Wagman et al., J. Phys. Chem. Ref. Data 11, Suppl. 2, 1982), ωB97M-V in SMD hydrates a lone HF 14 kJ/mol (43%) too weakly, and a water 4 kJ/mol (16%) too strongly, which by itself makes the side with HF too high.", "smiles": "F + O[Si](O)(O)O >> O + O[Si](O)(O)F", "free_energy_at_25_C_kJ_per_mol": {"ωB97M-V": -34.2, "PBE0-D3(BJ)": -32.8, "r²SCAN-D4": -36.2, "LC-ωPBE-D3(BJ)": -33.0, "CCSD(T)": -35.1, "ωB97M-V in C-PCM": -31.8}, "energy_without_thermal_terms_by_ωB97M-V_kJ_per_mol": -40.0}, "starts_in_the_search": 10004, "series": ["Si–OH, with OH or OSiH₃ on the centre, in which what changes is the number of OSiH₃ groups on the centre", "Si–OH, with OH or F on the centre, in which what changes is the number of F groups on the centre", "Si(OH)₃ bound to a precursor's leftover group, in which what changes is the group that leaves", "Si–OH, with OH or CH₃ on the centre, in which what changes is the number of CH₃ groups on the centre", "Si(OH)₃–OH with each etchant"], "structures_ang": {"the separate cluster": ["O -0.570 -1.533 0.011", "Si 0.000 -0.001 0.001", "O -1.111 1.107 -0.460", "O 1.263 -0.134 -1.029", "O 0.416 0.558 1.480", "H -1.345 -1.737 0.555", "H -1.536 1.007 -1.324", "H 1.793 0.654 -1.218", "H 1.091 0.079 1.984"], "the reactants' complex": ["O -1.649 0.007 1.046", "Si -0.261 -0.837 1.250", "O -0.587 -1.846 2.500", "O 0.993 0.124 1.689", "O 0.112 -1.695 -0.091", "F 0.538 -0.085 -2.039", "O 2.139 1.246 -0.501", "O -1.691 1.095 -1.441", "H -1.766 0.431 0.154", "H 0.158 -2.285 2.935", "H 1.468 0.588 0.948", "H 0.304 -1.145 -0.911", "H 1.939 2.191 -0.582", "H 1.553 0.793 -1.173", "H -2.398 0.753 -2.009", "H -0.852 0.663 -1.774"], "saddle 1": ["O -0.353 0.564 1.878", "Si -1.137 -0.058 0.553", "O -1.588 0.962 -0.673", "O -2.625 -0.170 1.342", "O -0.960 -1.667 0.165", "F 0.796 0.066 -0.290", "O 0.629 1.436 -2.498", "O 2.765 -1.342 0.807", "H 0.582 0.746 1.703", "H -0.917 1.191 -1.344", "H -3.348 -0.514 0.801", "H 0.910 0.927 -1.698", "H 1.006 2.320 -2.381", "H -0.146 -1.848 -0.328", "H 2.357 -1.791 1.561", "H 2.029 -0.821 0.402"], "intermediate 1": ["O -2.253 0.343 -1.485", "Si -1.049 -0.297 -0.496", "O 0.055 -1.434 -1.060", "O -1.024 0.185 1.130", "O 0.075 0.955 -0.949", "F -2.145 -1.615 -0.050", "O 1.500 0.377 2.316", "O 2.657 0.813 -0.232", "H -3.079 -0.158 -1.440", "H -0.261 -2.341 -0.951", "H -1.608 -0.352 1.686", "H -0.240 1.849 -0.757", "H 0.589 0.313 1.951", "H 2.047 0.508 1.511", "H 3.025 0.010 -0.629", "H 1.711 0.845 -0.547"], "saddle 2": ["O -1.700 1.745 0.539", "Si -1.612 0.292 -0.232", "O -1.000 0.252 -1.745", "O -1.503 -1.062 0.673", "O 0.791 0.553 0.423", "F -3.201 0.187 -0.625", "O 0.894 -1.477 1.936", "O 1.732 0.234 -1.910", "H -0.851 2.043 0.896", "H -0.023 0.225 -1.881", "H -0.661 -1.287 1.137", "H 1.490 0.359 -0.916", "H 1.440 -2.152 1.507", "H 1.110 1.378 0.817", "H 1.000 -0.627 1.361", "H 2.094 -0.662 -1.981"], "the products' complex": ["O 0.793 0.585 0.599", "Si 0.850 0.912 -0.942", "O 0.848 -0.353 -1.982", "O -0.340 1.940 -1.466", "O -0.579 -2.503 -1.136", "F 2.244 1.672 -1.333", "O -0.571 2.236 2.170", "O -0.151 -1.712 1.426", "H 0.246 -0.828 1.141", "H 0.298 -1.141 -1.732", "H -0.644 2.605 -0.829", "H -1.529 -2.432 -1.318", "H -0.486 -2.315 -0.165", "H -1.486 1.921 2.142", "H 0.575 -2.195 1.851", "H -0.067 1.606 1.575"]}, "run_times": ["search by a learned potential (OrbMol-v2) plus a model of solvation (16 atoms): 978 s on 16 vCPUs (AMD EPYC).", "convergence of saddles, with the descents to their ends, by B3LYP-D4 in C-PCM water, in PySCF, 4 runs (16 atoms): 356 to 516 s each on 4 vCPUs (AMD EPYC).", "relaxation of the lowest candidates by B3LYP-D4 in C-PCM water, in PySCF, 8 runs (2 to 16 atoms): 12 to 262 s each on 4 vCPUs (AMD EPYC, Intel Xeon).", "vibrations by B3LYP-D4 in C-PCM water, in PySCF, 5 runs (16 atoms): 132 to 193 s each on 16 vCPUs (AMD EPYC).", "def2-TZVPD single points in PySCF, in four functionals in SMD water, and in ωB97M-V also in C-PCM and a vacuum, 12 runs (2 to 16 atoms): 11 to 326 s each on 4 vCPUs (AMD EPYC, Intel Xeon).", "search by a learned potential (OrbMol-v2) plus a model of solvation, 5 runs (2 to 9 atoms): 10 to 398 s each on 4 vCPUs (AMD EPYC).", "vibrations by B3LYP-D4 in C-PCM water, in PySCF, 5 runs (2 to 9 atoms): 7 to 67 s each on 4 vCPUs (AMD EPYC).", "ωB97M-V/def2-QZVPPD single point in SMD water, in PySCF, 7 runs (7 to 16 atoms): 26 to 243 s each on 4 vCPUs (AMD EPYC, Intel Xeon)."]}